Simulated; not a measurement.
{"formula": "LaIr3Cu2", "space_group": "P6/mmm", "property": "magnetic ground state among collinear orders", "method": {"name": "r²SCAN", "program": "dft", "known_error": "On metals with no moment on V to Ni or in an f shell in our tests, it told rightly whether a magnet has a net moment or is an antiferromagnet in 4 of 7, gave moments to 7 of 18 that have no magnetic order, and made weak magnets' moments several times too large. Its competing phases and elements may have used any of our builds. Put on one zero, their energies agreed within 0.13 meV per atom in nine of ten, but about one magnetic run in fifty ended in another state."}, "notes": ["The moments are spins alone, and a site's is that within a sphere whose radius is about 0.4 of its atom's shortest bond.", "The values with spin–orbit coupling rest on a further run, with no atom moved and the spins started along c. All the others leave it out."], "caution": "Some of these results are doubtful; see the notes after them.", "structure": {"cell": {"a": 5.334, "c": 4.066}, "sites": [["La", "1a", 0, 0, 0], ["Ir", "3g", 0.5, 0, 0.5], ["Cu", "2c", "1/3", "2/3", 0]], "relaxed_in": "r²SCAN", "starting_structure": "a calculated one from the Alexandria database"}, "values": {"magnetic_order": "antiferromagnetic", "kind_of_order_is_decided_in_this_method": true, "net_moment_μB_per_formula_unit": 0.0, "site_moments_μB": {"Ir": [0.26, -0.26]}, "with_spin_orbit": {"sizes_of_spin_moments_μB": {"Ir": 0.04}}, "without_it_on_the_same_k_points": {"sizes_of_spin_moments_μB": {"Ir": 0.26}}, "list_of_orders": [{"order": "the ground state's order (spins opposed in all of the Ir–Ir pairs at 4.06 Å)", "energy_meV_per_magnetic_atom": -3.8}, {"order": "no moments", "energy_meV_per_magnetic_atom": 0}]}, "ground_state": {"method": "r²SCAN", "program": "dft", "energy_above_hull_meV_per_atom": 17}, "notes_on_the_results": {"notes": ["By their coarse meshes of k-points, the list's energies can be several meV off.", "Spins are parallel out to 2.67 Å, and opposed in all of the Ir–Ir pairs at 4.07 Å and in none at 4.62 Å. The spins form alternating (001) layers, 4.1 Å apart. Only some starts reach its moments, and DFT often gives such a metal moments that the real one lacks, so this one's may not be real.", "This is the lowest state found from eight collinear starts. The list's distances and energies, per Ir, are from rougher runs with fewer k-points, on the structure relaxed from parallel spins. With the two compared states relaxed and with the full k-points, this state lies 4.1 meV per Ir below the state without moments."]}}